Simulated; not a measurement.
{"formula": "MgF2", "space_group": "P4_2/mnm", "property": "Seebeck coefficient against doping and temperature", "of": {"carriers": "electrons"}, "method": {"name": "Boltzmann equation at a constant relaxation time, on r²SCAN's bands with spin–orbit coupling", "program": "The DFT code and BoltzTraP2 26.3.1"}, "notes": ["BoltzTraP2 interpolated the bands from 104 k-points that symmetry leaves distinct, and misses further points near the edges by about 1 meV.", "Each mass is that of one parabolic band with as many electrons and the same conductivity or Seebeck coefficient.", "The values without an axis are for grains of all orientations side by side.", "While one sign of carrier conducts, the coefficient depends on how the relaxation time changes with energy, and not on its length. The second set of values has scattering in proportion to the density of states, which in doped crystals missed measurements by more, nearly always falling short, and sometimes had the wrong sign.", "The highest power factor is sought among the dopings of 10¹⁷ to 10²¹ per cm³ that give the coefficient the carriers' own sign, and leave the Fermi level within 0.5 eV of the gap.", "Doping only moves the Fermi level in the static crystal's bands, which is crude at 10²¹ per cm³. Phonon drag and polarons are left out, and whether the crystal can be so doped or so heated isn't calculated.", "The remaining notes are on the crystal's structure and ground state.", "The gap of a halide in r²SCAN is typically 25 to 35% too narrow, by our tests."], "caution": "Some of these results are doubtful; see the notes after them.", "structure": {"cell": {"a": 4.622, "c": 3.046}, "sites": [["Mg", "2a", 0, 0, 0], ["F", "4f", 0.303, 0.303, 0]], "relaxed_in": "r²SCAN", "starting_structure": "a calculated one from the Materials Project"}, "values": {"net_doping_per_cm3": [1e+18, 1e+19, 1e+20, 1e+21], "seebeck_coefficient_microvolt_per_K": {"300 K": [-413, -222, -73, null], "600 K": [-503, -307, -131, null], "900 K": [-556, -359, -174, null]}, "seebeck_coefficient_with_scattering_by_density_of_states_microvolt_per_K": {"300 K": [-364, -179, -49, null], "600 K": [-456, -262, -96, null], "900 K": [-509, -313, -133, null]}, "seebeck_coefficient_by_axis_microvolt_per_K": {"a": {"300 K": [-413, -222, -73, null], "600 K": [-503, -307, -131, null], "900 K": [-556, -359, -174, null]}, "c": {"300 K": [-413, -222, -73, null], "600 K": [-503, -307, -131, null], "900 K": [-556, -359, -174, null]}}, "conductivity_over_relaxation_time_1e18_per_ohm_m_s": {"300 K": [0.052, 0.52, 5.1, null], "600 K": [0.051, 0.51, 5.0, null], "900 K": [0.051, 0.5, 5.0, null]}, "conductivity_over_relaxation_time_by_axis_1e18_per_ohm_m_s": {"a": {"300 K": [0.051, 0.51, 5.0, null], "600 K": [0.05, 0.5, 5.0, null], "900 K": [0.05, 0.5, 4.9, null]}, "c": {"300 K": [0.054, 0.54, 5.3, null], "600 K": [0.053, 0.53, 5.2, null], "900 K": [0.052, 0.52, 5.2, null]}}, "fermi_level_above_the_conduction_band_bottom_eV": {"300 K": [-0.06, 0.01, 0.14, null], "600 K": [-0.17, -0.05, 0.13, null], "900 K": [-0.31, -0.12, 0.1, null]}, "conductivity_mass_in_electron_masses": {"300 K": [0.54, 0.54, 0.55, null], "600 K": [0.55, 0.55, 0.56, null], "900 K": [0.56, 0.56, 0.57, null]}, "seebeck_mass_in_electron_masses": {"300 K": [0.54, 0.54, 0.54, null], "600 K": [0.54, 0.54, 0.54, null], "900 K": [0.54, 0.54, 0.55, null]}, "highest_power_factor_over_relaxation_time_1e10_W_per_m_K2_s": {"300 K": 3.1, "600 K": 8.6, "900 K": 16}, "doping_at_that_power_factor_per_cm3": {"300 K": 4e+19, "600 K": 1e+20, "900 K": 2e+20}, "seebeck_coefficient_at_that_power_factor_microvolt_per_K": {"300 K": -130, "600 K": -131, "900 K": -131}, "gap_of_these_bands_eV": 8.07}, "ground_state": {"method": "r²SCAN", "program": "dft", "energy_above_hull_meV_per_atom": 0, "magnetic_order": "none"}, "notes_on_the_results": {"notes": ["The bands have a gap of 8.07 eV, against a gap of 8.07 eV without spin–orbit coupling.", "Within 0.3 eV of their bottom, the conduction bands have minima at Γ (one valley).", "A null Seebeck coefficient at one doping is where the Fermi level would lie over 0.5 eV beyond the gap, which wasn't calculated.", "The remaining notes are on the crystal's structure and ground state.", "The crystal's relaxation began in space group Pnnm with 6 atoms in the primitive cell, and ended within 0.03 Å of the higher symmetry of space group P4_2/mnm."], "on_the_method": {"known_error": "In our only tests with gaps over 1 eV in r²SCAN, on three oxides and TiCoSb, whose gaps reach 2.2 eV, it fell short of all 14 measured coefficients, typically by a third."}}, "run_times": {"this_property": ["r²SCAN+SOC single point with band energies, 3 runs (6 atoms, 128 k-points): from 7 s (bands at 17 k-points) to 9 s (bands at 70 k-points) on 4 vCPUs (AMD EPYC), summing to 24 s.", "BoltzTraP2, band interpolation and Boltzmann transport (6 atoms, 7 bands, 104 irreducible k-points): 10 s on 4 vCPUs (AMD EPYC).", "BoltzTraP2, band interpolation and search for valleys (6 atoms, 7 bands, 104 irreducible k-points): 4 s on 4 vCPUs (AMD EPYC).", "Together these used 2.5 vCPU-minutes."]}}